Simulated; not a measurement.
{"formula": "Sr4MnRuO8", "space_group": "P4/mmm", "property": "magnetic ground state among collinear orders", "method": {"name": "r²SCAN+U (U = 1.7 eV on Mn)", "program": "dft", "known_error": "On oxides and halides with a U in our tests, it told rightly whether a magnet has a net moment or is an antiferromagnet in 158 of 184, missed measured ordered moments by 0.3 μB on average, and gave an order to 10 of 11 that really have none. Its competing phases and elements may have used any of our builds. Put on one zero, their energies agreed within 0.13 meV per atom in nine of ten, but about one magnetic run in fifty ended in another state."}, "notes": ["The moments are spins alone, and a site's is that within a sphere whose radius is about 0.4 of its atom's shortest bond. That holds only a third to three quarters of a 4d or 5d ion's spin.", "A label such as O1 counts that element's sites, in the structure's order."], "caution": "Some of these results are doubtful; see the notes after them.", "structure": {"cell": {"a": 3.861, "c": 12.551}, "sites": [["Sr", "2g", 0, 0, 0.3485], ["Sr", "2h", 0.5, 0.5, 0.1385], ["Mn", "1a", 0, 0, 0], ["Ru", "1d", 0.5, 0.5, 0.5], ["O", "2e", 0, 0.5, 0.5], ["O", "2f", 0, 0.5, 0], ["O", "2g", 0, 0, 0.156], ["O", "2h", 0.5, 0.5, 0.3388]], "relaxed_in": "r²SCAN+U (U = 1.7 eV on Mn)", "starting_structure": "a calculated one from the Materials Project"}, "values": {"magnetic_order": "antiferromagnetic", "kind_of_order_is_decided_in_this_method": true, "net_moment_μB_per_formula_unit": 0.0, "site_moments_μB": {"Mn": [2.83, -2.83], "Ru": [1.05, -1.05], "O1": [0.18, -0.18, 0.0], "O4": [0.06, -0.06]}, "list_of_orders": [{"order": "spins opposed in none of the Mn–Mn pairs at 3.87 Å, half of the Ru–Ru pairs at 3.87 Å and half of the Mn–Ru pairs at 6.84 Å", "energy_meV_per_magnetic_atom": -6.4}, {"order": "parallel spins", "energy_meV_per_magnetic_atom": 0}, {"order": "spins opposed in none of the Mn–Mn pairs at 3.87 Å, none of the Ru–Ru pairs at 3.87 Å and half of the Mn–Ru pairs at 6.84 Å", "energy_meV_per_magnetic_atom": 0.2}, {"order": "Mn opposed to Ru (spins opposed in none of the Mn–Mn pairs at 3.87 Å, none of the Ru–Ru pairs at 3.87 Å and all of the Mn–Ru pairs at 6.84 Å)", "energy_meV_per_magnetic_atom": 0.3}, {"order": "the ground state's order (spins opposed in half of the Mn–Mn pairs at 3.87 Å, half of the Ru–Ru pairs at 3.87 Å and half of the Mn–Ru pairs at 6.84 Å)", "energy_meV_per_magnetic_atom": 9.9}, {"order": "spins opposed in all of the Mn–Mn pairs at 3.87 Å, all of the Ru–Ru pairs at 3.87 Å and half of the Mn–Ru pairs at 6.84 Å", "energy_meV_per_magnetic_atom": 104}]}, "ground_state": {"method": "r²SCAN+U", "program": "dft", "energy_above_hull_meV_per_atom": 11}, "notes_on_the_results": {"notes": ["By their coarse meshes of k-points, the list's energies can be several meV off.", "The crystal lies 11 meV per atom above another structure of this formula, one from the Materials Project in space group Cmmm.", "Spins are opposed in half of the Mn–Mn pairs at 3.86 Å and in half of the Ru–Ru pairs at 3.86 Å. The spins form (100) layers 1.9 Å apart, two up and two down. The pairs that O bridges at over 140° are Mn–O–Mn at 3.86 Å (180°), half opposed; and Ru–O–Ru at 3.86 Å (180°), half opposed.", "This is the lowest state found from ten collinear starts. The list's distances and energies, per Mn or Ru atom, are from rougher runs with fewer k-points, on the structure relaxed from parallel spins. With the two compared states relaxed and with the full k-points, this state lies 7.9 meV per Mn or Ru atom below parallel spins. The order that is lowest in the list ends 0.8 meV per Mn or Ru atom above this one. The list leaves out further states, from +50 up.", "In its magnetic order, a distortion strains the crystal by up to 0.8%, which is averaged out in the structure that is given. Before that averaging, Mn has 6 O (2 at 1.91, 2 at 1.95 and 2 at 1.96 Å); Ru has 6 O (2 at 1.91, 2 at 1.95 and 2 at 2.02 Å).", "The electrons with a U may settle in several states, and this is the lowest that a search found in this cell.", "The crystal comes out as a metal with its U, which suits insulators: a U favours moments, and an order of charges or orbitals that would open a gap can be missed.", "The ground state leaves out spin–orbit coupling, which is strong on Ru, and can change or remove the moments, and with them the order and any gap."]}}